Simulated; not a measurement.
{"formula": "Li2HfBr6", "space_group": "P-31m", "property": "refractive index and optical absorption", "method": {"name": "r²SCAN+rVV10 by independent particles, moved to HSE06's gap, without excitons, local fields, phonons or spin–orbit coupling", "program": "dft", "known_error": "In our tests on 54 crystals with direct gaps over 1.2 eV, it missed the refractive index measured below the gap by 3% on average, while Abbe numbers were about a quarter too high, and absorption near the edge was often only half the measured."}, "notes": ["Local fields would lower the index and the absorption most for light polarised perpendicular to its layers. In our tests on four layered semiconductors, that index less the one within the layers was 0.2 to 0.6 too high, so a large birefringence may be half the real one, and a small one many times too small or of the wrong sign.", "The onsets rest on HSE06's gap, which is too narrow in such halides, and leave out excitons, which lower a real edge and so take back part of that error. In our tests on five, that gap lay from 1.5 eV under the measured edge of absorption to 0.3 above it.", "The remaining notes are on the crystal's structure and ground state.", "The gap of a halide in r²SCAN+rVV10 is typically 25 to 35% too narrow, by our tests.", "With spin–orbit coupling a gap in r²SCAN+rVV10 is usually too narrow, so it needn't be nearer the real one than the gap without."], "caution": "Some of these results are doubtful; see the notes after them.", "values": {"refractive_index_at_long_wavelengths": 1.96, "electronic_permittivity": 3.83, "refractive_index_at_589_nm": 2.01, "refractive_index_at_589_nm_by_polarisation": {"across c": 2.02, "along c": 2.0}, "birefringence_at_long_wavelengths": 0.017, "birefringence_at_589_nm": 0.017, "abbe_number": 22, "onset_of_direct_absorption_at_1_per_μm_eV": 4.45, "onset_above_band_gap_eV": 0.11, "onset_of_direct_absorption_at_10_per_μm_eV": 4.61, "direct_absorption_at_589_nm_per_μm": 0, "efficiency_of_an_ideal_solar_cell_0.5_μm_thick_by_direct_absorption_percent": 0.0}, "structure": {"cell": {"a": 6.632, "c": 6.248}, "sites": [["Li", "2c", "1/3", "2/3", 0], ["Hf", "1a", 0, 0, 0], ["Br", "6k", 0.322, 0, 0.2414]], "relaxed_in": "r²SCAN+rVV10", "starting_structure": "a calculated one, made by putting other elements into a structure from the Materials Project or the Crystallography Open Database and relaxing it with the learned potential PET-OMat"}, "ground_state": {"method": "r²SCAN+rVV10", "program": "dft", "energy_above_hull_meV_per_atom": 0, "magnetic_order": "none"}, "notes_on_the_results": {"notes": ["Every transition is moved up by 0.77 eV, which makes the least direct gap 4.44 eV, as in HSE06. The band gap in HSE06 is 4.34 eV, and without phonons nothing is absorbed between the two.", "The transition across r²SCAN+rVV10's least direct gap, at Γ, is weak: its Kane energy 2|p|²/m is 0.76 eV, as a mean over polarisations (0.00 across c and 2.3 along c). The first transition at that point whose mean Kane energy is 1 eV or more lies 0.46 eV higher.", "Some polarisation reaches 1 per μm at 4.44 eV, and at 4.55 eV all of them do, a spread of 0.11 eV. By axis, it is first reached at 4.55 eV across c and 4.44 eV along c.", "Up to 11 eV, the mean ε₂, smoothed by 0.1 eV, has peaks of 5.0 at 4.9 eV, 4.0 at 7.5 eV, 5.5 at 9.0 eV and 5.1 at 10.6 eV.", "Spin–orbit coupling, which is left out, narrows the least direct gap by 0.21 eV, and may move the onsets by as much."]}, "run_times": {"this_property": ["HSE06 single point with band energies (9 atoms, 3×3×3 k-mesh, bands at 6 k-points): 17 s on 16 vCPUs (AMD EPYC).", "r²SCAN+rVV10 single point with independent-particle optics (9 atoms, 81 k-points, 86 bands, k·p interpolation between the k-points): 28 s on 4 vCPUs (AMD EPYC).", "r²SCAN+rVV10 single point with independent-particle optics (9 atoms, 81 k-points, 1 k-point for the optics, 27 empty bands): 15 s on 4 vCPUs (AMD EPYC).", "Together these used 7.4 vCPU-minutes."]}}